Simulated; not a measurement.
{"formula": "Mg3CoAl3Si2", "space_group": "P-62m", "property": "optical response and colour of a metal", "method": {"name": "r²SCAN", "program": "dft", "known_error": "In our tests on 21 metals, its reflectance near 633 nm missed the measured one by 4 percentage points in the median, but by 19 to 28 in copper, TiN and AuAl₂, and in an earlier test by 38 in VN."}, "notes": ["The spectrum is that of independent particles, without local fields or spin–orbit coupling. The free electrons' damping isn't calculated, but taken as 0.1 eV. The transitions between bands are smeared by 0.1 eV, and their lifetimes, which would smooth peaks and dips, are left out.", "A reflectance is a flat surface's at normal incidence, and the colour is that of its mirror reflection in daylight. They and ε are means over polarisations. The film is free-standing and has that mean ε, and the sunlight is AM1.5G. The sphere is far smaller than the wavelength, and a value for a range is a mean over photon energy.", "The lowest plasmon is taken as the first energy at which ε₁ rises through zero with an ε₂ under 2, or under 5 if that zero is sharp. The strongest peak of energy loss can lie far higher. Over 8 eV ε₁ often grazes zero, so the plasmon can be many eV wide, and another zero could have counted. Its energy hasn't been tested against measurement.", "The remaining notes are on the crystal's structure and ground state.", "r²SCAN puts the magnetic metals Cr, Fe and Co too low in energy beside many of their compounds, so one that has been made can seem unstable, most of all where that element is among its competing phases."], "structure": {"cell": {"a": 6.882, "c": 3.567}, "sites": [["Mg", "3f", 0.3878, 0, 0], ["Co", "1a", 0, 0, 0], ["Al", "3g", 0.7592, 0, 0.5], ["Si", "2d", "1/3", "2/3", 0.5]], "relaxed_in": "r²SCAN", "starting_structure": "a calculated one from the Alexandria database"}, "values": {"unscreened_plasma_energy_of_free_electrons_eV": 4.72, "least_unscreened_plasma_energy_over_polarisations_eV": 2.9, "polarisation_of_plasmon_and_onset": "along c", "lowest_plasmon_eV": 16.07, "interband_onset_eV": null, "reflectance_percent": {"450 nm": 63, "550 nm": 62, "633 nm": 60, "650 nm": 60}, "permittivity_at_633_nm": {"ε1": 11, "ε2": 30}, "interband_ε2": {"0.5 eV": 15, "0.75 eV": 5.8, "1 eV": 7.1, "1.25 eV": 13, "1.5 eV": 23, "2 eV": 29, "3 eV": 31, "5 eV": 6.7}, "colour_CIELAB": {"L*": 83, "a*": 0, "b*": -2, "C*": 2}, "sunlight_absorbed_by_an_opaque_piece_percent": 41, "daylight_through_a_10_nm_film_percent": 13, "width_of_hyperbolic_range_eV": 0.31, "absorption_of_a_small_sphere_in_water_um2_per_um3": {"400 to 700 nm": 7.6, "700 to 1350 nm": 2.7}, "mean_interband_ε2_from_800_to_2500_nm": 11}, "ground_state": {"method": "r²SCAN", "program": "dft", "energy_above_hull_meV_per_atom": 119, "magnetic_order": "none"}, "notes_on_the_results": {"notes": ["The free electrons' plasma energy is 4.72 eV (2.9 across c and 7.1 along c). The plasmon is given for light polarised along c, where the crystal conducts best. That polarisation's ε₁ first rises through zero at 1.28 eV, but with an ε₂ of 19 that is too damped to count as a plasmon. The lowest zero that is sharp, or has little loss, is the plasmon at 16.07 eV.", "Up to 8 eV, the mean ε₂ of the transitions between bands has a local peak of 35 at 2.6 eV. For light polarised along c, the ε₂ of the transitions between bands is already over 1 at 0.3 eV, the lowest energy that is looked at, so no onset is given. A clear window, in which it stays under 1 just above the plasmon, is looked for only where the plasmon lies under 5 eV.", "At 633 nm, by axis, ε is 23 + 28i across c and −14 + 34i along c. Depending on the polarisation, it reflects 55% across c and 70% along c, a contrast of 15 points.", "Between 0.5 and 5 eV, a small sphere of it in water absorbs with its most prominent peak at 0.66 eV, where its cross-section for each volume is 4.1 μm² per μm³ and ε is 0.04 + 10i for the polarisation that absorbs most. By 5 eV that cross-section has risen further, to 49. The sphere's plasmon needs ε₁ near −3.5 and a small ε₂.", "From 0.75 eV to 1.06 eV the crystal is hyperbolic: ε₁ is negative for one polarisation and positive for another, and in both larger in size than ε₂. The loss matters least at 0.85 eV, where ε is 14 + 5.6i across c and −42 + 17i along c. Its lower end is set by the positive ε₁, and just beyond it ε is 6.9 + 7.2i across c. Its upper end is set by the negative ε₁, and just beyond it ε is −17 + 17i along c."]}, "run_times": {"this_property": ["r²SCAN single point with independent-particle optics (9 atoms, 588 k-points, 83 bands, k·p interpolation between the k-points): 1.8 min on 4 vCPUs (Intel Xeon)."]}}